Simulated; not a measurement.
{"series": "Loss of Cp from MCp2Me2 as a radical, in the gas", "what_changes": "the central atom, M", "about": "These values are gathered from the members' own records, and the series may have further members that aren't given here. A pair of members is compared in the methods that have both. The methods disagree on it if two put it in opposite orders, each by more than any stated margin, and it's otherwise too close to tell if one is within that margin. Signs are counted likewise. A percentage is null where the mean size is within the margin. Agreement between methods doesn't show that they're right.", "quantities": [{"quantity": "the reaction's enthalpy at 298 K, in kJ/mol", "methods_and_checks": ["Single points, in Gaussian bases, on PBE0-D3(BJ) structures, with shared vibrational and spin–orbit terms. CCSD(T) is in a triple-zeta basis, with MP2's correction to quadruple zeta. A member may never have been made. The check that follows covers only the members that are marked as within it. On 30 measured transition metals' bond enthalpies (nearly all to F, Cl or methyl, and none of them to Zr or Hf), ωB97M-V is off by a mean of 18 kJ/mol (4.8%), and passes the marks that were set beforehand."], "members": [{"member": "TiCp2Me2", "note": "ωB97M-V's reaction energy is 41 kJ/mol below CCSD(T)'s 372 (both electronic), so the main value is unsure.", "ωB97M-V": 307.5, "PBE0-D3(BJ)": 310.0, "r²SCAN-D4": 320.8, "ωB97M(2)": 351.1, "CCSD(T)": 348.3}, {"member": "ZrCp2Me2", "ωB97M-V": 432.5, "PBE0-D3(BJ)": 418.0, "r²SCAN-D4": 407.8, "ωB97M(2)": 446.8, "CCSD(T)": 442.4}, {"member": "HfCp2Me2", "ωB97M-V": 441.5, "PBE0-D3(BJ)": 424.2, "r²SCAN-D4": 413.4, "ωB97M(2)": 459.8, "CCSD(T)": 447.4}], "agreement": {"margin": 4.0, "all methods": {"on_each_member's_sign": {"agree": 3, "disagree": 0}, "on_each_pair's_order": {"agree": 3, "disagree": 0}}, "PBE0-D3(BJ) against ωB97M-V": {"on_each_member's_sign": {"agree": 3, "disagree": 0}, "on_each_pair's_order": {"agree": 3, "disagree": 0}, "mean_difference": -9.77, "mean_absolute_difference_as_percent_of_the_mean_size": 2.9, "mean_absolute_difference_in_changes_between_members_as_percent_of_their_mean_size": 14.8}, "r²SCAN-D4 against ωB97M-V": {"on_each_member's_sign": {"agree": 3, "disagree": 0}, "on_each_pair's_order": {"agree": 3, "disagree": 0}, "mean_difference": -13.2, "mean_absolute_difference_as_percent_of_the_mean_size": 5.6, "mean_absolute_difference_in_changes_between_members_as_percent_of_their_mean_size": 30.9}, "ωB97M(2) against ωB97M-V": {"on_each_member's_sign": {"agree": 3, "disagree": 0}, "on_each_pair's_order": {"agree": 3, "disagree": 0}, "mean_difference": 25.4, "mean_absolute_difference_as_percent_of_the_mean_size": 6.4, "mean_absolute_difference_in_changes_between_members_as_percent_of_their_mean_size": 21.9}, "CCSD(T) against ωB97M-V": {"on_each_member's_sign": {"agree": 3, "disagree": 0}, "on_each_pair's_order": {"agree": 3, "disagree": 0}, "mean_difference": 18.9, "mean_absolute_difference_as_percent_of_the_mean_size": 4.8, "mean_absolute_difference_in_changes_between_members_as_percent_of_their_mean_size": 26.0}}}]}